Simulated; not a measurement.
{"formula": "BaBiO3", "space_group": "P2_1/c", "property": "doping limits", "method": {"name": "r²SCAN supercells of the charged native defects, at one k-point, corrected for their size, and set against HSE06's band edges", "program": "VASP 6.6.1, with our DFT code for the band edges and the permittivity, and pydefect 0.10.1 for the correction", "known_error": "Where two crystals' limits differed by 0.75 eV or more, the one with the lower value had reached the higher measured carrier density in 26 of 26 p-type pairs, mostly against three oxides, and 36 of 47 n-type ones, and in wide gaps the limits can be too hopeful by 0.7 eV or more."}, "notes": ["The limits are from vacancies of Ba, Bi and O; interstitial Ba, Bi and O; the antisites Ba on Bi, Ba on O, Bi on Ba, Bi on O, O on Ba and O on Bi. Net charges are in brackets, with any spin. The elements' usual charges are no guide here, so each is taken with its electrons paired at growing charges of both signs, up to one that is too great for it, and beyond 4 only as far as its ions' full charges lead. One that involves only Ba keeps its usual charge, though. Unpaired electrons are tried where one of those states has a level for them. A listed state needn't be the defect's stable one anywhere in the gap, and at a high charge may include carriers that the host traps beside it. A defect that rebuilds its bonds in a way that wasn't calculated may cost less, which would make a limit too hopeful. The supercell has 80 atoms, and its images lie 12.3 Å apart. There, at one mean-value k-point, away from Γ, VASP relaxed 185 defect structures with PBEsol, and then, with r²SCAN, each defect's best at each charge that it held. A relaxation stops, often at its first step in the second functional, once it is predicted to gain under 4 meV more in the first or 8 meV in the second, and that gain is counted. One that runs out of steps may have up to 50 meV left. The size correction (after Kumagai and Oba) uses a static permittivity of 31 to 39 by axis.", "A limit is the Fermi level at which the first of these native defects costs nothing, and says nothing of whether a dopant dissolves or is shallow."], "caution": "The crystal's structure or ground state is in some doubt; see the notes after the results.", "values": {"host_band_gap_eV": 0.7, "p_type_limit_above_valence_band_eV": 0.14, "n_type_limit_below_conduction_band_eV": -0.38, "growth_for_these_limits": "the best for each doping"}, "structure": {"cell": {"a": 6.2, "b": 6.154, "c": 10.645, "beta": 125.31}, "sites": [["Ba", "4e", 0.243, 0.0103, 0.7491], ["Bi", "2a", 0, 0, 0], ["Bi", "2d", 0.5, 0, 0.5], ["O", "4e", 0.1871, 0.2455, 0.461], ["O", "4e", 0.2127, 0.7295, 0.4616], ["O", "4e", 0.3103, 0.0071, 0.2395]], "relaxed_in": "r²SCAN", "starting_structure": "a measured one from the Crystallography Open Database"}, "ground_state": {"method": "r²SCAN", "program": "our DFT code", "energy_above_hull_meV_per_atom": 0, "magnetic_order": "none"}, "notes_on_the_results": {"notes": ["Aligned by the mean electrostatic potential, HSE06's valence-band top lies 0.32 eV below r²SCAN's, and its conduction-band bottom 0.09 eV above r²SCAN's, whose gap is 0.29 eV with the supercell's settings. These values leave out spin–orbit coupling, which narrows the ground state's gap by 0.08 eV. The chemical potentials are bounded by the crystal's competing phases, calculated in our DFT code with r²SCAN at 0 K, and by O₂ at 1000 K and 1 bar, with free energies from CODATA and the NIST-JANAF tables. Any lower form of its own formula is ignored.", "p-type limit: 0.14 eV, counted from the valence-band top into the gap. With the Fermi level there, the O vacancy (4+) costs nothing. By HSE06's edges that is too near the edge to tell whether p-type doping is hindered. This is in the growth that favours p-type doping most, with chemical potentials, counted from the elements at 0 K, of −4.93 eV for Ba, −1.75 eV for Bi and −1.10 eV for O, in equilibrium with O₂ gas at 1000 K and 1 bar and solid BaBi₂O₄ (structure by analogy).", "In that growth, with the Fermi level at the valence-band top, the formation energies, in the order in which the donors would pin it, are −0.55 eV for the O vacancy (4+), −0.23 eV for the O vacancy (2+), 0.20 eV for Ba on Bi (3+), 0.61 eV for the Bi vacancy (3+), 2.24 eV for interstitial O (4+), 0.71 eV for Bi on Ba (+), 3.57 eV for Bi on O (5+), 2.90 eV for O on Bi (3+), 4.03 eV for interstitial Bi (3+), 1.54 eV for the Bi vacancy (+), 4.76 eV for Bi on O (3+), 6.44 eV for Ba on O (4+), 1.89 eV for Ba on Bi (+), 6.51 eV for Ba on O (3+, spin 1/2), 5.31 eV for interstitial Ba (2+), 6.20 eV for Ba on O (2+), 3.76 eV for O on Bi (+), 4.99 eV for interstitial Bi (+) and 6.38 eV for Bi on O (+). Where a defect costs more at a greater charge, by these energies it never takes that charge with the Fermi level in the gap. For a lower form of interstitial Ba (2+), a lower form of interstitial Bi (3+), interstitial Bi (5+), interstitial O (2+), a lower form of Ba on O (2+), a lower form of Ba on O (4+), a lower form of Bi on O (+) and a lower form of Bi on O (3+) there is only a rough estimate from PBEsol, by which each would pin the Fermi level later. Around the O vacancy (4+), its 2 nearest Bi (at first 2.13 to 2.30 Å away) move about 0.05 Å outwards.", "n-type limit: −0.38 eV, counted from the conduction-band bottom into the gap, and so inside the band. Only with the Fermi level there would the O vacancy (4−) cost nothing. This is in the same growth.", "In that growth, with the Fermi level at the conduction-band bottom, the formation energies, in the order in which the acceptors would pin it, are 1.54 eV for the O vacancy (4−), 2.06 eV for the Bi vacancy (5−), 1.48 eV for the Bi vacancy (3−), 1.62 eV for Ba on Bi (3−), 1.14 eV for the O vacancy (2−), 1.84 eV for Bi on Ba (3−), 1.34 eV for the Ba vacancy (2−), 2.74 eV for interstitial O (4−), 5.27 eV for O on Bi (7−), 4.22 eV for O on Bi (5−), 2.54 eV for interstitial O (3−, spin 1/2), 4.06 eV for O on Ba (4−), 1.21 eV for Ba on Bi (−), 3.67 eV for O on Bi (3−), 2.48 eV for interstitial O (2−), 1.35 eV for Bi on Ba (−), 3.67 eV for O on Ba (2−), 8.10 eV for Ba on O (4−), 7.08 eV for Bi on O (3−), 2.47 eV for the Bi vacancy (−), 7.99 eV for Ba on O (2−), 4.87 eV for O on Bi (−), 5.97 eV for interstitial Bi (−) and 6.80 eV for Bi on O (−). Where a defect costs more at a greater charge, by these energies it never takes that charge with the Fermi level in the gap. For interstitial Bi (3−), a lower form of Bi on O (−) and a lower form of Bi on O (3−) there is only a rough estimate from PBEsol, by which each would pin the Fermi level later. Around the O vacancy (4−), its 2 nearest Bi (at first 2.13 to 2.30 Å away) move about 0.15 Å inwards.", "Interstitial O (3+), Bi on Ba (3+), Bi on Ba (2+), Bi on O (7+), Bi on O (6+), O on Ba (2+) and O on Ba (+) are left out, since each doesn't hold that charge here, and takes electrons from the valence band or from distant atoms. Whether a defect holds a charge was tested only in PBEsol or r²SCAN, so a state that is left out might be held with the Fermi level between r²SCAN's band edge and HSE06's. The p-type limit lies beyond r²SCAN's own band edge, so such a state could pin the Fermi level sooner. One of the runs for O on Ba (4−) gave no usable energy, so a cheaper form may have been missed. A hole or an electron in a wide orbital that is made of a band's own states is taken to move with that band's edge from r²SCAN to HSE06. The formation energies above include that change, which is 1.28 eV for interstitial O (4+), 0.64 eV for Ba on O (4+), 0.32 eV for Ba on O (3+, spin 1/2), 0.64 eV for the Bi vacancy (−) and 0.09 eV for interstitial O (3−, spin 1/2).", "The remaining notes are on the crystal's structure and ground state.", "In r²SCAN, a gap as narrow as this crystal's is often half the real one, or less."]}, "run_times": {"this_property": ["Our DFT code, r²SCAN single point (20 atoms, 36 k-points): 12 s on 4 vCPUs (AMD EPYC).", "Our DFT code, r²SCAN single point (20 atoms, 108 k-points): 12 s on 16 vCPUs (AMD EPYC).", "Our DFT code, HSE06 single point with band energies (20 atoms, 48 k-points, bands at 7 k-points): 5.0 min on 16 vCPUs (AMD EPYC).", "Our DFT code, r²SCAN single point with band energies (20 atoms, 75 k-points, bands at 4 k-points): 9 s on 16 vCPUs (AMD EPYC).", "Our DFT code, r²SCAN DFPT Γ-point phonons, permittivity and Born charges with their ground state (20 atoms, 72 k-points, 384-point k-mesh for the density and further k-points of its own for the field's response): 4.7 min on 16 vCPUs (AMD EPYC).", "pydefect, finite-size charge corrections, 227 runs: 2 to 5 s each on 4 vCPUs, summing to 8.1 min.", "Its runs, timed or not, include those on the perfect crystal, and any on an element, but not those behind its hull of competing phases."]}}